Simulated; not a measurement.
{"formula": "Y5Pd4Pt", "space_group": "P4/mmm", "property": "plasma frequency and Fermi velocity", "method": {"name": "r²SCAN", "program": "The DFT code and BoltzTraP2 26.3.1", "known_error": "In our tests on 28 metals, its plasma frequencies missed the measured ones by 13% in the median and were mostly too high, most of all in the magnets Fe and FeSn, at 1.7 and 2.6 times the measured."}, "notes": ["BoltzTraP2 interpolated the bands from 1600 irreducible k-points. The sums over the Fermi surface are at 300 K, without spin–orbit coupling. The plasma frequency is Drude's, unscreened. All electrons are taken to have one mean free path λ, which isn't calculated. Correlations that make electrons heavier are left out."], "structure": {"cell": {"a": 3.491, "c": 17.508}, "sites": [["Y", "1a", 0, 0, 0], ["Y", "2g", 0, 0, 0.2005], ["Y", "2g", 0, 0, 0.4018], ["Pd", "2h", 0.5, 0.5, 0.1001], ["Pd", "2h", 0.5, 0.5, 0.3001], ["Pt", "1d", 0.5, 0.5, 0.5]], "relaxed_in": "r²SCAN", "starting_structure": "a calculated one from the Alexandria database"}, "values": {"plasma_frequency_eV": 6.01, "rms_fermi_velocity_1e5_m_per_s": 7.26, "resistivity_times_mean_free_path_1e-16_ohm_m2": 10.2, "lowest_plasma_frequency_eV": 5.85, "highest_plasma_frequency_eV": 6.09, "resistivity_times_mean_free_path_along_best_axis_1e-16_ohm_m2": 9.79, "resistivity_times_mean_free_path_along_worst_axis_1e-16_ohm_m2": 11.3}, "ground_state": {"method": "r²SCAN", "program": "dft", "energy_above_hull_meV_per_atom": 44, "magnetic_order": "none"}, "notes_on_the_results": {"notes": ["The plasma frequency is 6.09 eV in the ab plane and 5.85 along c, with a root mean square of 6.01. On their own k-mesh, these sums have 0.56 states per eV and atom at the Fermi level.", "The resistivity times λ is 9.79 × 10⁻¹⁶ Ω m² in the ab plane and 11.3 along c, with a harmonic mean of 10.2."]}, "run_times": {"this_property": ["r²SCAN single point with band energies (10 atoms, 256 k-points, bands at 56 k-points): 42 s on 4 vCPUs (Intel Xeon).", "r²SCAN single point with band energies, 9 runs (10 atoms, 256 k-points): from 9 s (bands at 112 k-points) to 22 s (bands at 800 k-points) on 16 vCPUs (AMD EPYC), summing to 2.2 min.", "BoltzTraP2, band interpolation and Boltzmann transport, 5 runs (10 atoms, 9 bands): from 11 s (264 irreducible k-points) to 25 s (1,600 irreducible k-points) on 4 vCPUs (Intel Xeon), summing to 80 s.", "Together these used 43 vCPU-minutes."]}}